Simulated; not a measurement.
{"formula": "KAuCl4", "space_group": "P2_1/c", "property": "spin–orbit splittings at the band edges", "method": {"name": "r²SCAN with spin–orbit coupling", "program": "dft", "known_error": "In our tests on 11 semiconductors with no atom heavier than tellurium, r²SCAN's split-off energies were typically 5% under the measured ones (in Carrier and Wei, arXiv:cond-mat/0403409), while its gaps are usually too narrow, and its spin splittings have had only one test against measurement (Sakano et al., arXiv:1205.3005)."}, "notes": ["The bands, and so the gap, were made self-consistent with spin–orbit coupling, with no atom moved.", "The crystal has an inversion, which with time reversal keeps every level twofold, so no band's spins are split.", "The remaining notes are on the crystal's structure and ground state.", "In our tests on compounds of Rh, Ir, Pd, Pt or Au with oxygen or a halogen, the gap in r²SCAN+rVV10 was typically 30 to 50% narrower than HSE06's, which may itself be too wide."], "values": {"r²SCAN_gap_without_the_coupling_eV": 1.57, "r²SCAN_gap_with_the_coupling_eV": 1.58, "valence_top_at": "Γ", "conduction_bottom_at": "Γ", "valence_spin_splitting_meV": 0, "valence_spin_splitting_coefficient_α_eV_Å": 0, "conduction_spin_splitting_meV": 0, "conduction_spin_splitting_coefficient_α_eV_Å": 0}, "structure": {"cell": {"a": 8.536, "b": 6.308, "c": 12.075, "beta": 96.06}, "sites": [["K", "4e", 0.2085, 0.0503, 0.6816], ["Au", "2a", 0, 0, 0], ["Au", "2b", 0.5, 0, 0], ["Cl", "4e", 0.0995, 0.5492, 0.6831], ["Cl", "4e", 0.1334, 0.7035, 0.9512], ["Cl", "4e", 0.3276, 0.2415, 0.4286], ["Cl", "4e", 0.492, 0.6589, 0.3281]], "relaxed_in": "r²SCAN+rVV10", "starting_structure": "a calculated one from the Materials Project"}, "ground_state": {"method": "r²SCAN+rVV10", "program": "dft", "energy_above_hull_meV_per_atom": 0, "magnetic_order": "none"}, "notes_on_the_results": {"notes": ["Without the coupling, neither edge is a threefold level that lies clear of the other bands, so no split-off energy is given.", "The remaining notes are on the crystal's structure and ground state.", "The crystal's relaxation began in space group Pc with 24 atoms in the primitive cell, and ended within 0.03 Å of the higher symmetry of space group P2_1/c."]}, "run_times": {"this_property": ["r²SCAN single point (24 atoms, 18 k-points): 19 s on 4 vCPUs (AMD EPYC).", "r²SCAN single point (24 atoms, 60 k-points): 14 s on 16 vCPUs (AMD EPYC).", "r²SCAN single point with band energies (24 atoms, 18 k-points, bands at 66 k-points): 23 s on 16 vCPUs (AMD EPYC).", "r²SCAN single point with band energies (24 atoms, 18 k-points, bands at 5 k-points): 23 s on 4 vCPUs (AMD EPYC).", "r²SCAN+SOC single point with band energies (24 atoms, 18 k-points, with a search for the band edges over many further k-points): 30 s on 16 vCPUs (AMD EPYC).", "Together these used 21 vCPU-minutes."]}}